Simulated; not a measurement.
{"formula": "In3AlSb4", "space_group": "I-42m", "property": "point defect", "of": {"defect": "Sb on In's site", "site": ["In", "4d", 0, 0.5, 0.25]}, "method": {"name": "HSE06 supercell at one k-point, with the atoms held where r²SCAN+rVV10 left them after a search in PBEsol, and corrected for its size", "program": "VASP 6.6.1, with our DFT code for the band gap and the permittivities, our DFT code for the step to the valence-band top, and pydefect 0.10.1 for the correction", "known_error": "This sort of defect wasn't checked systematically, but donors' levels deeper than 0.1 eV were 0.3 eV from measured ones on average, and anion vacancies' 0.5 eV. Any check of this hybrid's levels against measurement, here or in the notes, used r²SCAN's step from the supercell's highest filled level to the valence-band top. None was repeated with the hybrid's own step, which is used here. That step is calculated in our DFT code, and is taken to be the same in VASP."}, "notes": ["Only the nearest neighbours are listed, so longer bonds may be left out.", "The remaining notes are on the crystal's structure and ground state.", "Without spin–orbit coupling, a narrow gap in r²SCAN+rVV10 of a compound of Sb, Te, Hg or Tl can be too wide as well as too narrow.", "With spin–orbit coupling a gap in r²SCAN+rVV10 is usually too narrow, so it needn't be nearer the real one than the gap without."], "caution": "Some of these results are doubtful; see the notes after them.", "structure": {"cell": {"a": 6.425, "c": 12.845}, "sites": [["In", "2a", 0, 0, 0], ["In", "4d", 0, 0.5, 0.25], ["Al", "2b", 0, 0, 0.5], ["Sb", "8i", 0.2395, 0.2395, 0.3792]], "relaxed_in": "r²SCAN+rVV10", "starting_structure": "a guess, made by putting other elements into another crystal's structure, and relaxing or resizing it with learned potentials"}, "values": {"host_band_gap_eV": 0.83, "stable_charges": [2, 1, 0], "further_charges_may_be_stable": true, "transition_levels": [{"charges": "+2/+1", "above_valence_band_eV": 0.37, "below_conduction_band_eV": 0.46}, {"charges": "+1/0", "above_valence_band_eV": 0.72, "below_conduction_band_eV": 0.11}]}, "ground_state": {"method": "r²SCAN+rVV10", "program": "our DFT code", "energy_above_hull_meV_per_atom": 1, "magnetic_order": "none"}, "notes_on_the_results": {"notes": ["Charges from +2 to 0 were calculated, in a supercell of 48 atoms whose images lie 12.0 Å apart. There, at one mean-value k-point, away from Γ, VASP relaxed nine defect structures with PBEsol, and then, with r²SCAN+rVV10, the best at each charge that the defect held. A relaxation stops, often at its first step in the second functional, once it is predicted to gain under 4 meV more in the first or 8 meV in the second, and that gain is counted. One that runs out of steps may have up to 50 meV left. The size correction (after Kumagai and Oba) uses a static permittivity of 15.1 to 15.2 by axis. Of two sites it is on the one that is lowest at a charge of +2, by 0.10 eV in PBEsol. Its other charges were started only there, and on another site its levels may differ.", "VASP then ran HSE06 on three of the defect's structures and on the perfect cell, with the atoms held. Those are the states that were stable in r²SCAN or might become so, and the hybrid hasn't tested any other charge. The valence-band top is the perfect cell's highest level, moved by HSE06's own step from its k-point to the true top, and the gap of 0.8 eV is HSE06's by our DFT code. These values leave out spin–orbit coupling, which narrows the ground state's gap by 0.22 eV. The step from the perfect cell's highest filled level to the valence-band top is 0.19 eV, by two HSE06 runs in our DFT code on r²SCAN+rVV10's structures: the perfect supercell at its one k-point, and the crystal's own cell on a k-mesh. Having only one k-point shifts that level, usually downwards through the exact exchange, and counting the step from it cancels that error.", "As the Fermi level rises through the gap, the defect's charge goes from +2 to +1, then 0. (+2/+1) lies 0.37 eV above the valence-band top and 0.46 eV below the conduction-band bottom. (+1/0) lies 0.72 eV above the valence-band top and 0.11 eV below the conduction-band bottom. No negative state was found to be stable in the gap.", "Counting from the valence-band top, the study from r²SCAN+rVV10's energies, in the same gap, has (+2/+1) at 0.27 eV; (+1/0) at 0.65 eV.", "At a charge of +2, it has 4 Sb at 2.86 Å, where In had 4 Sb at 2.81 Å. At a charge of +1, with one unpaired electron and 80% of the atoms' spin on five Sb, it has 4 Sb at 2.91 Å, where In had 4 Sb at 2.81 Å. At a charge of 0, it has 4 Sb at 2.95 Å, where In had 4 Sb at 2.81 Å.", "No run was made at a negative charge, since the search stops where PBEsol shows no level of the defect's own for more electrons, so such a state isn't ruled out."]}, "run_times": {"this_property": ["Our DFT code, r²SCAN single point, 2 runs (8 atoms): 7 s (32 k-points) and 11 s (147 k-points) on 4 vCPUs (AMD EPYC).", "Our DFT code, r²SCAN single point with band energies, 3 runs (8 atoms): from 11 s (5×5×5 k-mesh, bands at 3 k-points) to 20 s (5×5×5 k-mesh, bands at 61 k-points) on 4 vCPUs, summing to 48 s.", "Our DFT code, HSE06 single point with band energies (8 atoms, 75 k-points, bands at 1 k-point): 52 s on 16 vCPUs (AMD EPYC).", "Our DFT code, r²SCAN DFPT Γ-point phonons, permittivity and Born charges with their ground state (8 atoms, 147 k-points, further k-points of its own for the field's response): 71 s on 16 vCPUs (AMD EPYC).", "pydefect, finite-size charge corrections, 13 runs: 2 to 3 s each on 4 vCPUs, summing to 34 s.", "Our DFT code, HSE06 single point of the perfect supercell for the step to the valence-band top (48 atoms, 1 k-point): 73 s on 16 vCPUs (Intel Xeon).", "Our DFT code, HSE06 single point with band edges for the step to the valence-band top (8 atoms, 100 k-points): 1.7 min on 16 vCPUs (Intel Xeon).", "Its runs, timed or not, include those on the perfect crystal, and the semilocal search for the defect's structures."]}}